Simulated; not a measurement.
{"formula": "BaCuZnF7", "space_group": "P2_1/c", "property": "refractive index and optical absorption", "method": {"name": "r²SCAN by independent particles, moved to HSE06's gap, without excitons, local fields, phonons or spin–orbit coupling", "program": "dft", "known_error": "We have no test on magnets, and in our tests on 54 other crystals with direct gaps over 1.2 eV, it missed the refractive index measured below the gap by 3% on average."}, "notes": ["The onsets share the error of HSE06's gap. In our tests on 44 magnetic insulators of 3d metals, HSE06 missed the measured gap, mostly an edge of absorption, by 0.7 eV on average, and was usually too wide.", "Coordinates of k are in the reciprocal axes of the conventional cell.", "The remaining notes are on the crystal's structure and ground state.", "r²SCAN can choose the wrong magnetic order, or give one to a crystal that really has none."], "caution": "Some of these results are doubtful; see the notes after them.", "values": {"refractive_index_at_long_wavelengths": 1.66, "electronic_permittivity": 2.77, "refractive_index_at_589_nm": 1.71, "refractive_index_at_589_nm_by_polarisation": {"at 28° from a": 1.7, "along b": 1.71, "at 31° from c": 1.73}, "birefringence_at_long_wavelengths": 0.025, "birefringence_at_589_nm": 0.032, "abbe_number": 15, "onset_of_direct_absorption_at_1_per_μm_eV": 3.23, "onset_above_band_gap_eV": 0.0, "onset_of_direct_absorption_at_10_per_μm_eV": 3.44, "direct_absorption_at_589_nm_per_μm": 0, "efficiency_of_an_ideal_solar_cell_0.5_μm_thick_by_direct_absorption_percent": 2.6}, "structure": {"cell": {"a": 5.52, "b": 9.822, "c": 9.495, "beta": 93.06}, "sites": [["Ba", "4e", 0.2415, 0.1819, 0.0002], ["Cu", "4e", 0.305, 0.614, 0.1871], ["Zn", "4e", 0.1965, 0.6011, 0.8113], ["F", "4e", 0.0253, 0.7067, 0.2483], ["F", "4e", 0.1174, 0.5437, 0.6232], ["F", "4e", 0.1388, 0.0467, 0.6301], ["F", "4e", 0.2394, 0.691, 0.0029], ["F", "4e", 0.3853, 0.5433, 0.3646], ["F", "4e", 0.3948, 0.0558, 0.3776], ["F", "4e", 0.4767, 0.724, 0.7463]], "relaxed_in": "r²SCAN", "starting_structure": "a calculated one from the Materials Project"}, "ground_state": {"method": "r²SCAN", "program": "dft", "energy_above_hull_meV_per_atom": 0, "magnetic_order": "antiferromagnetic"}, "notes_on_the_results": {"notes": ["Every transition is moved up by 1.80 eV, which makes the least direct gap 3.23 eV, as in HSE06. That is also its band gap.", "The transition across r²SCAN's least direct gap, at the zone-boundary point k = (0.5, 0.5, 0), is forbidden or nearly so: its Kane energy 2|p|²/m is under 0.01 eV. No transition at that point up to 3.0 eV higher has a mean Kane energy of 1 eV.", "Some polarisation reaches 1 per μm at 3.23 eV, and at 3.39 eV all of them do, a spread of 0.16 eV. The first polarisation lies along b and the last perpendicular to the ab plane, 90° apart.", "Up to 10 eV, the mean ε₂, smoothed by 0.1 eV, has peaks of 1.1 at 3.5 eV, 0.95 at 4.1 eV, 2.0 at 5.1 eV and 1.6 at 6.1 eV.", "The shift exceeds the gap that it corrects, so the strength of the absorption near the edge is uncertain. Where that absorption is strong, the index is uncertain too, even at long wavelengths. In a magnet one shift for all transitions is crude, and those within an ion's own shell, which colour many such crystals, are missing.", "The remaining notes are on the crystal's structure and ground state.", "Without a U, the gap in r²SCAN of a compound with moments on an open d shell can be several times too narrow."]}, "run_times": {"this_property": ["HSE06 single point with band energies (40 atoms, 16 k-points, bands at 4 k-points, spin-polarised): 98 s on 32 vCPUs (AMD EPYC).", "r²SCAN single point with independent-particle optics (40 atoms, 84 k-points, 313 bands, k·p interpolation between the k-points, spin-polarised): 4.7 min on 16 vCPUs (AMD EPYC).", "r²SCAN single point with independent-particle optics (40 atoms, 84 k-points, 1 k-point for the optics, 71 empty bands, spin-polarised): 3.9 min on 16 vCPUs (AMD EPYC).", "Together these used 3.1 vCPU-hours."]}}